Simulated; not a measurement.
{"material": "MgEr on SiGe(001)", "family": "metallic compounds on silicon and germanium", "design": {"semiconductor": "SiGe", "face": "(001)", "contact": "MgEr"}, "name": "MgEr on SiGe(001)", "semiconductor": "SiGe", "semiconductor_face": "(001)", "contact": "MgEr", "contact_structure": "relaxed from COD 1524576", "contact_space_group": "Pm-3m", "spin": "none, so any magnetic order is left out", "terminating_element": null, "segregated_element": null, "method": "Periodic cells of alternating semiconductor and contact, each with two interfaces and its own orientation of the contact, which takes the strain. The learned potential PET-MAD chose each cell's endings and arrangement. Our DFT code then relaxed all but the semiconductor's middle in r²SCAN (PAW, 480 eV). A barrier joins r²SCAN's Fermi level to the bulk's HSE06 band edges through the electrostatic potential in that middle, with spin–orbit coupling in the valence edge. It and the interface energy are means of the cell's two interfaces. The interface energy is against the bulk semiconductor and the strained contact, whose strain energy is the learned potential's, at the chemical potentials given, which are in the middle of any range that is left free, and against the pure element for any added atoms. That with no reservoir has each cell at the potentials that favour it least, of those that the two crystals allow. A relaxation has settled once its forces are under 0.12 eV/Å and the next step promises under 0.03 eV, or once they are under 0.35 eV/Å and two steps have gained under 0.03 eV.", "check_against_measurements": {"summary": "This method failed its comparison with measurements on such contacts. Against published barriers of 12 compound contacts on Si and Ge, half of them sputtered nitrides and most with one reading, it was 0.30 eV off (root mean square). The difference between two contacts was 0.36 eV off, which is worse than the 0.26 eV of predicting none, and had the right sign in only 7 of 18 pairs that differ by 0.2 eV or more. Three of the nitrides, including the worst miss, had an amorphous layer at the interface, which the calculation lacks, but it fails without them too. SiGe and interface energies are unchecked. So these values are this method's, and aren't known to be a real contact's.", "properties": {}}, "known_limit": "Where our DFT code holds a lanthanide's 4f shell in the core, it uses pslibrary's PAW files with an added f projector. That projector was set by agreement with VASP, so a repeat in VASP isn't wholly independent.", "notes": ["the 4f electrons of Er are held in the core, as for a trivalent atom", "every interface is clean and at 0 K; the search lets the outer 3 to 4 Å of each crystal mix, which for a reactive metal can take up most or all of the contact, as that may be only 11 Å thick", "the search is short and can miss the lowest arrangement, and the barriers have no image lowering or band bending", "the k-mesh is shifted to leave out the zone's centre, so states at a band's very edge aren't sampled; a negative barrier means that the Fermi level lies in the band, and its size is rough", "VASP supplied the band edges' small steps from the k-mesh to the true extrema, and the spin–orbit shift", "the learned potential was given Y in place of Er", "SiGe is an ordered crystal, which stands for the alloy with equal parts"], "caution": "Some of these results are doubtful; see the notes after them.", "electron_barrier_eV": 0.26, "hole_barrier_eV": 0.78, "hse06_band_gap_eV": 1.03, "interface_energy_J_per_m2": -1.66, "interface_energy_with_no_reservoir_J_per_m2": -1.59, "values_are": "means over the cells", "cells_without_a_result": 0, "barrier_standard_error_eV": 0.17, "barrier_standard_error_is": "from the difference between a cell's two interfaces", "chemical_potentials_against_the_elements_eV": {"Si": 0.01, "Ge": 0.01, "Mg": -0.09, "Er": -0.09}, "cells": [{"contact_face": "(100)", "contact_strains_percent": [-6.8, -6.8], "area_angstrom2": 61.5, "formula": "Er19Ge39Mg14Si36", "electron_barrier_eV": 0.26, "hole_barrier_eV": 0.78, "interface_energy_J_per_m2": -1.66, "rough_electron_barriers_at_the_semiconductors_upper_and_lower_faces_from_the_field_in_its_middle_eV": [0.09, 0.43], "k_mesh": [4, 4, 1], "largest_force_eV_per_angstrom": 0.102, "relaxation_settled": true, "thickest_mixed_layer_angstrom": 5.4, "contact_atoms": 33, "contact_atoms_over_3.6_angstrom_from_the_semiconductors": 4, "structure_from_the_learned_potential": {"lattice_angstrom": [[7.841, 0.0, 0.0], [0.0, 7.841, 0.0], [-0.491, -3.521, 39.247]], "species": ["Ge", "Mg", "Ge", "Mg", "Er", "Mg", "Mg", "Mg", "Si", "Ge", "Er", "Er", "Er", "Er", "Si", "Si", "Si", "Ge", "Ge", "Ge", "Ge", "Si", "Si", "Si", "Si", "Ge", "Ge", "Ge", "Ge", "Si", "Si", "Si", "Si", "Ge", "Ge", "Ge", "Ge", "Si", "Si", "Si", "Si", "Ge", "Ge", "Ge", "Ge", "Si", "Si", "Si", "Si", "Ge", "Ge", "Ge", "Ge", "Si", "Si", "Si", "Si", "Ge", "Ge", "Ge", "Ge", "Si", "Si", "Si", "Si", "Ge", "Ge", "Ge", "Ge", "Si", "Si", "Si", "Si", "Ge", "Ge", "Ge", "Ge", "Si", "Si", "Si", "Si", "Er", "Er", "Er", "Er", "Mg", "Mg", "Mg", "Mg", "Ge", "Ge", "Ge", "Ge", "Er", "Er", "Er", "Er", "Er", "Mg", "Mg", "Mg", "Mg", "Mg", "Er", "Er", "Er", "Er", "Er"], "cartesian_positions_angstrom": [[3.526, 3.397, -17.818], [5.318, -0.103, -16.221], [7.478, 5.911, -15.832], [0.176, 0.998, -15.721], [2.585, 5.979, -15.99], [5.534, 3.921, -15.943], [2.992, 2.005, -15.603], [0.526, 3.765, -14.505], [3.593, 4.025, -14.002], [3.689, 7.802, -13.977], [5.81, 5.898, -13.212], [5.649, 2.027, -13.056], [2.014, 1.91, -12.449], [2.001, 5.928, -12.392], [7.675, 0.042, -12.012], [7.645, 3.928, -11.882], [4.044, 7.815, -11.545], [4.047, 2.271, -10.463], [4.062, 5.538, -10.466], [7.722, 1.932, -10.384], [7.714, 5.949, -10.387], [2.004, 5.877, -9.128], [1.997, 1.972, -9.123], [5.843, 1.975, -8.929], [5.844, 5.87, -8.928], [1.974, 7.841, -7.712], [1.946, 3.926, -7.694], [5.862, 7.842, -7.58], [5.902, 3.922, -7.548], [3.892, 3.922, -6.248], [3.886, 0.002, -6.24], [0.034, 3.921, -6.227], [0.025, 0.001, -6.261], [3.921, 5.881, -4.852], [3.921, 1.96, -4.852], [0.0, 5.881, -4.852], [0.0, 1.96, -4.852], [5.881, 1.96, -3.465], [5.881, 5.881, -3.465], [1.96, 1.96, -3.465], [1.96, 5.881, -3.465], [5.881, 3.921, -2.079], [5.881, 0.0, -2.079], [1.96, 3.921, -2.079], [1.96, 0.0, -2.079], [0.0, 0.0, -0.693], [0.0, 3.921, -0.693], [3.921, 0.0, -0.693], [3.921, 3.921, -0.693], [0.0, 1.96, 0.693], [0.0, 5.881, 0.693], [3.921, 1.96, 0.693], [3.921, 5.881, 0.693], [1.96, 5.881, 2.079], [1.96, 1.96, 2.079], [5.881, 5.881, 2.079], [5.881, 1.96, 2.079], [1.96, 0.0, 3.465], [1.96, 3.921, 3.465], [5.881, 0.0, 3.465], [5.881, 3.921, 3.465], [3.921, 3.921, 4.852], [3.921, 0.0, 4.852], [7.841, 3.921, 4.852], [7.841, 0.0, 4.852], [3.92, 5.879, 6.197], [3.92, 1.96, 6.288], [7.843, 5.88, 6.204], [7.841, 1.961, 6.291], [5.878, 5.872, 7.557], [1.965, 5.88, 7.56], [5.879, 1.948, 7.709], [1.96, 1.967, 7.708], [5.859, 7.717, 9.022], [1.974, 7.737, 9.016], [5.866, 4.021, 9.022], [1.971, 4.037, 9.029], [7.868, 7.69, 10.519], [3.956, 4.051, 10.597], [3.877, 7.702, 10.592], [-0.038, 4.054, 10.543], [5.866, 1.914, 11.039], [1.978, 2.003, 11.058], [5.857, 5.939, 11.886], [1.95, 5.803, 11.906], [7.952, 0.4, 13.094], [4.199, 3.465, 13.339], [3.728, 0.472, 13.32], [-0.163, 3.496, 13.166], [1.948, 2.283, 14.177], [7.839, 5.859, 14.337], [3.882, 5.89, 14.025], [5.96, 1.634, 14.272], [7.02, 3.515, 16.315], [3.957, 1.955, 16.4], [0.905, 0.321, 16.067], [5.598, 6.814, 15.915], [2.234, 4.863, 15.934], [1.5, 2.465, 18.564], [6.518, 1.005, 18.474], [3.021, -0.447, 18.422], [7.88, 5.978, 18.454], [4.673, 4.518, 18.234], [7.172, 3.552, 20.712], [4.199, 2.148, 20.346], [0.258, 0.217, 21.308], [5.41, 6.44, 20.535], [2.315, 5.031, 20.571]]}, "structure_relaxed_in_r2scan": {"lattice_angstrom": [[7.841, 0.0, 0.0], [0.0, 7.841, 0.0], [-0.458, -3.526, 39.133]], "species": ["Ge", "Mg", "Ge", "Mg", "Er", "Mg", "Mg", "Mg", "Si", "Ge", "Er", "Er", "Er", "Er", "Si", "Si", "Si", "Ge", "Ge", "Ge", "Ge", "Si", "Si", "Si", "Si", "Ge", "Ge", "Ge", "Ge", "Si", "Si", "Si", "Si", "Ge", "Ge", "Ge", "Ge", "Si", "Si", "Si", "Si", "Ge", "Ge", "Ge", "Ge", "Si", "Si", "Si", "Si", "Ge", "Ge", "Ge", "Ge", "Si", "Si", "Si", "Si", "Ge", "Ge", "Ge", "Ge", "Si", "Si", "Si", "Si", "Ge", "Ge", "Ge", "Ge", "Si", "Si", "Si", "Si", "Ge", "Ge", "Ge", "Ge", "Si", "Si", "Si", "Si", "Er", "Er", "Er", "Er", "Mg", "Mg", "Mg", "Mg", "Ge", "Ge", "Ge", "Ge", "Er", "Er", "Er", "Er", "Er", "Mg", "Mg", "Mg", "Mg", "Mg", "Er", "Er", "Er", "Er", "Er"], "cartesian_positions_angstrom": [[3.482, 3.408, -17.782], [5.279, -0.135, -16.203], [7.483, 5.907, -15.762], [0.194, 0.986, -15.706], [2.591, 5.941, -15.929], [5.506, 3.968, -15.937], [3.001, 2.032, -15.568], [0.552, 3.756, -14.453], [3.621, 4.039, -13.922], [3.663, 7.805, -13.953], [5.785, 5.923, -13.149], [5.621, 2.012, -13.004], [2.04, 1.892, -12.445], [2.024, 5.936, -12.385], [7.712, 0.042, -12.074], [7.643, 3.926, -11.895], [4.047, 7.814, -11.512], [4.036, 2.276, -10.469], [4.049, 5.518, -10.484], [7.729, 1.93, -10.418], [7.725, 5.946, -10.408], [2.009, 5.89, -9.127], [1.997, 1.97, -9.125], [5.841, 1.965, -8.95], [5.836, 5.869, -8.953], [1.967, 7.847, -7.712], [1.944, 3.93, -7.705], [5.866, 7.837, -7.594], [5.903, 3.92, -7.573], [3.896, 3.921, -6.256], [3.892, 0.001, -6.244], [0.03, 3.92, -6.235], [0.021, 0.0, -6.265], [3.921, 5.881, -4.852], [3.921, 1.96, -4.852], [0.0, 5.881, -4.852], [0.0, 1.96, -4.852], [5.881, 1.96, -3.465], [5.881, 5.881, -3.465], [1.96, 1.96, -3.465], [1.96, 5.881, -3.465], [5.881, 3.921, -2.079], [5.881, 0.0, -2.079], [1.96, 3.921, -2.079], [1.96, 0.0, -2.079], [0.0, 0.0, -0.693], [0.0, 3.921, -0.693], [3.921, 0.0, -0.693], [3.921, 3.921, -0.693], [0.0, 1.96, 0.693], [0.0, 5.881, 0.693], [3.921, 1.96, 0.693], [3.921, 5.881, 0.693], [1.96, 5.881, 2.079], [1.96, 1.96, 2.079], [5.881, 5.881, 2.079], [5.881, 1.96, 2.079], [1.96, 0.0, 3.465], [1.96, 3.921, 3.465], [5.881, 0.0, 3.465], [5.881, 3.921, 3.465], [3.921, 3.921, 4.852], [3.921, 0.0, 4.852], [7.841, 3.921, 4.852], [7.841, 0.0, 4.852], [3.918, 5.88, 6.212], [3.919, 1.961, 6.28], [7.842, 5.881, 6.214], [7.839, 1.961, 6.28], [5.878, 5.876, 7.58], [1.959, 5.882, 7.583], [5.877, 1.965, 7.682], [1.958, 1.96, 7.678], [5.861, 7.757, 9.033], [1.971, 7.758, 9.058], [5.863, 4.01, 9.068], [1.969, 4.003, 9.038], [7.85, 7.699, 10.592], [3.924, 4.048, 10.658], [3.906, 7.703, 10.648], [-0.016, 4.047, 10.614], [5.865, 1.919, 11.093], [1.979, 2.002, 11.104], [5.86, 5.915, 11.897], [1.951, 5.83, 11.912], [7.955, 0.391, 13.134], [4.198, 3.463, 13.362], [3.74, 0.482, 13.323], [-0.144, 3.497, 13.192], [1.95, 2.261, 14.241], [7.838, 5.85, 14.389], [3.877, 5.9, 14.028], [5.977, 1.66, 14.302], [6.984, 3.552, 16.285], [3.96, 1.93, 16.391], [0.941, 0.284, 16.084], [5.585, 6.862, 15.881], [2.26, 4.817, 15.9], [1.509, 2.484, 18.545], [6.53, 1.005, 18.452], [3.045, -0.461, 18.43], [7.865, 5.983, 18.435], [4.653, 4.505, 18.208], [7.194, 3.549, 20.651], [4.222, 2.154, 20.318], [0.238, 0.238, 21.237], [5.403, 6.412, 20.509], [2.323, 5.01, 20.56]]}}], "notes_on_the_results": {"notes": ["at electron barriers under 0.13 eV the Fermi level is inside r²SCAN's own conduction band, whose electrons may hold the barrier up", "in its cell the two crystals have mixed, so the interface isn't abrupt: the barrier there is that of the mixed layer found, and not of the contact's own crystal and face, and the interface energy includes the heat of that reaction, as far as this thin cell and short search let it go", "the search could add or remove atoms at the chemical potentials given, as if from a reservoir, and the interface energy includes what that gained; had the two crystals been their only source, with pure elements left over, the same cells would give −1.59 J/m², or less if those elements reacted in turn"]}, "run_times": ["structure search with the learned potential PET-MAD, 7 runs (100 to 164 atoms): 369 to 854 s each on 16 vCPUs (AMD EPYC, Intel Xeon).", "r²SCAN relaxation in our DFT code (108 atoms): 65 s on 16 vCPUs (AMD EPYC).", "r²SCAN single point in our DFT code (108 atoms): 437 s on 16 vCPUs (AMD EPYC)."]}